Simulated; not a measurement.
{"formula": "SrCa2LaTe4", "space_group": "P2/m", "property": "Bader charges", "method": {"name": "r²SCAN+rVV10, with Bader's analysis of the density", "program": "our DFT code", "known_error": "In our tests on over 100 crystals, our DFT code's and VASP's mean charges of an element differed by 0.01 e in the median, and by about 0.3 e at most, in perchlorates, where our DFT code's match a calculation with all the electrons."}, "notes": ["A Bader charge is not an oxidation state: in a salt it's usually smaller, and in an alloy it also counts how the atoms share the space.", "Our own script averages the atoms' charges, and gives any maximum of the density on a bond between two like atoms of a non-metal or metalloid to those atoms.", "Electrons between the atoms, as in an electride, count as an atom's unless the density has a maximum there.", "The values leave out spin–orbit coupling."], "values": {"mean_charges_e": {"Sr": 1.43, "Ca": 1.45, "La": 1.6, "Te": -1.48}, "mean_basin_volumes_Å3": {"Sr": 20.0, "Ca": 14.9, "La": 24.9, "Te": 48.1}}, "structure": {"cell": {"a": 7.888, "b": 4.537, "c": 7.909, "beta": 109.31}, "sites": [["Sr", "1a", 0, 0, 0], ["Ca", "1e", 0.5, 0.5, 0], ["Ca", "1g", 0.5, 0, 0.5], ["La", "1f", 0, 0.5, 0.5], ["Te", "2m", 0.2602, 0, 0.7516], ["Te", "2n", 0.2611, 0.5, 0.2565]], "relaxed_in": "r²SCAN+rVV10", "starting_structure": "a calculated one from the Alexandria database"}, "ground_state": {"method": "r²SCAN+rVV10", "program": "our DFT code", "energy_above_hull_meV_per_atom": 37, "magnetic_order": "none"}, "run_times": {"this_property": ["Our DFT code, r²SCAN+rVV10 single point with Bader charges (8 atoms, 336 k-points): 21 s on 16 vCPUs (AMD EPYC)."]}}